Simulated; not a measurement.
{"formula": "Ba6Sc2Al4O15", "space_group": "P2/c", "property": "point defect", "of": {"defect": "K on Ba's site", "site": ["Ba", "4g", 0.0276, 0.2475, 0.5884]}, "method": {"name": "DD-RSH-CAM supercell at one k-point, with the atoms held where r²SCAN left them after a search in PBEsol, and corrected for its size", "program": "VASP 6.6.1, with our DFT code for the band gap and the permittivities, and pydefect 0.10.1 for the correction", "known_error": "Four deep acceptors' levels were 0.4 to 1.2 eV deeper than measured."}, "notes": ["This K has no valence electron left to give once the defect's charge is −1, so at +1 the further holes are on the host's atoms. Only the nearest neighbours are listed, so longer bonds may be left out.", "In our tests on nine oxides of Zn, Cd or main-group metals, DD-RSH-CAM's gap was always wider than the measured one, by 0.7 eV on average. So this gap may be too wide, and levels may lie nearer one edge or both than is given.", "The remaining notes are on the crystal's structure and ground state.", "The gap in r²SCAN is typically 20 to 30% too narrow, by our tests."], "caution": "Some of these results are doubtful; see the notes after them.", "structure": {"cell": {"a": 7.756, "b": 5.769, "c": 18.067, "beta": 92.02}, "sites": [["Ba", "2e", 0, 0.2347, 0.25], ["Ba", "2f", 0.5, 0.1926, 0.25], ["Ba", "4g", 0.0276, 0.2475, 0.5884], ["Ba", "4g", 0.4987, 0.2533, 0.5806], ["Sc", "4g", 0.2515, 0.2496, 0.4114], ["Al", "4g", 0.2226, 0.2581, 0.7715], ["Al", "4g", 0.2492, 0.2485, 0.0535], ["O", "2e", 0, 0.7205, 0.25], ["O", "4g", 0.0563, 0.2597, 0.1037], ["O", "4g", 0.2366, 0.0038, 0.4965], ["O", "4g", 0.238, 0.4933, 0.9923], ["O", "4g", 0.2444, 0.023, 0.8347], ["O", "4g", 0.2658, 0.4843, 0.3213], ["O", "4g", 0.3174, 0.1839, 0.6902], ["O", "4g", 0.4674, 0.251, 0.0889]], "relaxed_in": "r²SCAN", "starting_structure": "a guess, made by putting other elements into another crystal's structure, and relaxing or resizing it with learned potentials"}, "values": {"host_band_gap_eV": 6.91, "stable_charges": null, "transition_levels": [{"charges": "+1/0", "above_valence_band_eV": null, "below_conduction_band_eV": null}, {"charges": "0/-1", "above_valence_band_eV": null, "below_conduction_band_eV": null}]}, "ground_state": {"method": "r²SCAN", "program": "our DFT code", "energy_above_hull_meV_per_atom": 0, "magnetic_order": "none"}, "notes_on_the_results": {"notes": ["Charges from +1 to −1 were calculated, in a supercell of 108 atoms whose images lie 9.7 Å apart. There, at one mean-value k-point, away from Γ, VASP relaxed twelve defect structures with PBEsol, and then, with r²SCAN, the best at each charge that the defect held. A relaxation stops, often at its first step in the second functional, once it is predicted to gain under 4 meV more in the first or 8 meV in the second, and that gain is counted. One that runs out of steps may have up to 50 meV left. The size correction (after Kumagai and Oba) uses a static permittivity of 15 to 23 by axis. Of three sites it is on the one that is lowest at a charge of −1, by 0.06 and 0.07 eV in PBEsol. Its other charges were started only there, and on another site its levels may differ. Of the four sites that Ba has, only three were calculated.", "VASP then ran DD-RSH-CAM on three of the defect's structures and on the perfect cell, with the atoms held. Those are the states that were stable in r²SCAN or might become so, and the hybrid hasn't tested any other charge. The valence-band top is the perfect cell's highest level, moved by r²SCAN's step from its k-point to the true top, and the gap of 6.9 eV is DD-RSH-CAM's by our DFT code. DD-RSH-CAM's share of exact exchange falls from 100% at short range to 28% at long range, which is the inverse of the crystal's electronic permittivity, and is half way between at 0.3 Å.", "The study in r²SCAN has these doubts. A hole traps itself beside it by 0.97 eV, and in the perfect crystal by 0.86 eV, so the defect hardly binds it, and the energy and levels at a charge of 0 aren't counted. The hybrid ran only on its structures, so a level beside a charge of 0 isn't settled here either.", "As the Fermi level rises through the gap, the defect's charge seems to go from +1 to 0, then −1. (+1/0) isn't settled, and came out 0.79 eV above the valence-band top and 6.12 eV below the conduction-band bottom. (0/−1) isn't settled, and came out 1.87 eV above the valence-band top and 5.04 eV below the conduction-band bottom.", "Counting from the valence-band top, the study from r²SCAN's energies, in HSE06's gap of 5.4 eV, has (0/−1) at 0.97 eV. That puts (0/−1) 4.40 eV below HSE06's conduction-band bottom. That study's energy at a charge of 0 isn't plain r²SCAN's, whose self-interaction tends to spread a carrier. The trapped hole's energy is taken from its orbital, as calculated in the same structure without that carrier. Not all of that study's levels are settled.", "At a charge of −1, it has 10 O at 2.81 to 3.24 Å and 3 Al at 3.21 to 3.40 Å, where Ba had 10 O at 2.75 to 3.24 Å and 3 Al at 3.24 to 3.41 Å. At a charge of 0, with one unpaired electron and 82% of the atoms' spin on one O, it has 10 O at 2.81 to 3.24 Å and 4 Al at 3.19 to 3.41 Å, where Ba had 10 O at 2.75 to 3.24 Å and 4 Al at 3.24 to 3.45 Å. At a charge of +1, it has 10 O at 2.48 to 3.01 Å and 2 Al at 2.97 to 3.39 Å, where Ba had 10 O at 2.75 to 3.24 Å and 2 Al at 3.24 to 3.29 Å, and lies 0.3 Å off the site, and one O atom has moved 1.3 Å off its site, and two O have formed a bond of 1.52 Å.", "At a charge of +1, DD-RSH-CAM leaves a force of 1.6 eV/Å, net of any in the perfect cell, on an atom, so that state might gain up to some tenths of an eV by relaxing. With self-interaction taken out, the study in r²SCAN traps a hole 0.97 eV from the valence-band top, at a charge of 0. Methods can differ by half an eV or more on such a carrier, even on one structure.", "No starting structure put a second hole into the first one's distortion, so a state with two may lie lower than any here, which would deepen its level or add one."]}, "run_times": {"this_property": ["Our DFT code, r²SCAN DFPT permittivity and Born charges with their ground state (54 atoms, 12 k-points, further k-points of its own for the field's response): 30 s on 16 vCPUs (AMD EPYC).", "Our DFT code, RPA@r²SCAN dielectric matrix at one q-point with its ground state (54 atoms, 2 k-points, 3,370 empty bands, 100 eV screening cutoff): 3.1 min on 16 vCPUs (AMD EPYC).", "Our DFT code, DD-RSH-CAM single point (54 atoms, 8 k-points): 3.9 min on 32 vCPUs (Intel Xeon).", "Our DFT code, DD-RSH-CAM's screened stand-in single point with band energies (54 atoms, 8 k-points, bands at 1 k-point): 5.4 min on 32 vCPUs (Intel Xeon).", "Our DFT code, r²SCAN single point (54 atoms, 12 k-points): 7 s on 16 vCPUs (AMD EPYC).", "Our DFT code, HSE06 single point with band energies (54 atoms, 8 k-points, bands at 1 k-point): 4.2 min on 32 vCPUs (Intel Xeon).", "Our DFT code, r²SCAN single point with band energies (54 atoms, 30 k-points, bands at 4 k-points): 17 s on 16 vCPUs (Intel Xeon).", "Our DFT code, r²SCAN DFPT Γ-point phonons, permittivity and Born charges with their ground state (54 atoms, 12 k-points, further k-points of its own for the field's response): 2.6 min on 16 vCPUs (AMD EPYC).", "pydefect, finite-size charge corrections, 23 runs: 2 to 6 s each on 4 vCPUs (AMD EPYC), summing to 77 s.", "Its runs, timed or not, include those on the perfect crystal, and the semilocal search for the defect's structures."]}}